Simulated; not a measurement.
{"formula": "C13H15N3O2S", "space_group": "P-1", "property": "spin–orbit splittings at the band edges", "method": {"name": "r²SCAN with spin–orbit coupling", "program": "dft", "known_error": "In our tests on 11 semiconductors with no atom heavier than tellurium, r²SCAN's split-off energies were typically 5% under the measured ones (in Carrier and Wei, arXiv:cond-mat/0403409), while its gaps are usually too narrow, and its spin splittings have had only one test against measurement (Sakano et al., arXiv:1205.3005)."}, "notes": ["The bands, and so the gap, were made self-consistent with spin–orbit coupling, with no atom moved.", "The crystal has an inversion, which with time reversal keeps every level twofold, so no band's spins are split.", "Coordinates of k are in the reciprocal axes of the conventional cell.", "The remaining notes are on the crystal's structure and ground state.", "In a crystal of molecules, the gap in r²SCAN+rVV10 was typically 35 to 45% narrower than by G₀W₀ in our tests."], "structure": {"cell": {"a": 5.724, "b": 8.92, "c": 12.37, "alpha": 92.4, "beta": 94.03, "gamma": 89.85}, "sites": [["C", "2i", 0.037, 0.3895, 0.2346], ["C", "2i", 0.061, 0.7658, 0.9277], ["C", "2i", 0.0718, 0.76, 0.2658], ["C", "2i", 0.0847, 0.9313, 0.2836], ["C", "2i", 0.1125, 0.71, 0.8247], ["C", "2i", 0.1477, 0.2791, 0.0309], ["C", "2i", 0.2142, 0.6519, 0.4431], ["C", "2i", 0.2314, 0.8675, 0.9921], ["C", "2i", 0.2402, 0.4357, 0.1904], ["C", "2i", 0.2972, 0.3805, 0.0886], ["C", "2i", 0.3085, 0.7793, 0.5214], ["C", "2i", 0.3124, 0.9909, 0.2638], ["C", "2i", 0.4464, 0.1897, 0.4896], ["H", "2i", -0.0093, 0.4335, 0.3132], ["H", "2i", 0.0505, 0.0177, 0.77], ["H", "2i", 0.0262, 0.6423, 0.4518], ["H", "2i", 0.0442, 0.9658, 0.366], ["H", "2i", 0.1018, 0.2765, 0.7149], ["H", "2i", 0.09, 0.7305, 0.1804], ["H", "2i", 0.1442, 0.944, 0.0473], ["H", "2i", 0.1951, 0.2359, 0.9521], ["H", "2i", 0.2108, 0.8831, 0.5091], ["H", "2i", 0.2728, 0.7453, 0.7916], ["H", "2i", 0.2884, 0.7485, 0.6048], ["H", "2i", 0.2997, 0.5476, 0.4655], ["H", "2i", 0.332, 0.9331, 0.9391], ["H", "2i", 0.3568, 0.8023, 0.0418], ["H", "2i", 0.4566, 0.4163, 0.0552], ["O", "2i", 0.424, 0.5027, 0.6567], ["O", "2i", 0.4699, 0.3454, 0.8175], ["N", "2i", 0.2522, 0.1636, 0.5007], ["N", "2i", 0.2517, 0.6792, 0.3298], ["N", "2i", 0.4967, 0.0343, 0.2491], ["S", "2i", 0.4251, 0.569, 0.2625]], "relaxed_in": "r²SCAN+rVV10", "starting_structure": "a measured one from the Crystallography Open Database"}, "values": {"r²SCAN_gap_without_the_coupling_eV": 4.43, "r²SCAN_gap_with_the_coupling_eV": 4.42, "valence_top_at": "near k = (−0.47, 0.22, 0.26)", "conduction_bottom_at": "near k = (0.17, −0.38, 0.17)", "valence_spin_splitting_meV": 0, "valence_spin_splitting_coefficient_α_eV_Å": 0, "conduction_spin_splitting_meV": 0, "conduction_spin_splitting_coefficient_α_eV_Å": 0}, "ground_state": {"method": "r²SCAN+rVV10", "program": "dft", "energy_above_hull_meV_per_atom": 246, "magnetic_order": "none"}, "notes_on_the_results": {"notes": ["Without the coupling, neither edge is a threefold level that lies clear of the other bands, so no split-off energy is given.", "The remaining notes are on the crystal's structure and ground state.", "Its volume ends 7% smaller than in the measured structure from which it began. The calculation leaves out thermal and zero-point expansion."]}, "run_times": {"this_property": ["r²SCAN single point, 2 runs (68 atoms): 6 s (16 k-points) and 34 s (80 k-points) on 16 vCPUs (Intel Xeon).", "r²SCAN single point with band energies, 3 runs (68 atoms, 16 k-points): from 11 s (bands at 30 k-points) to 27 s (bands at 81 k-points) on 16 vCPUs, summing to 54 s.", "r²SCAN+SOC single point with band energies (68 atoms, 16 k-points, with a search for the band edges over many further k-points): 47 s on 16 vCPUs (Intel Xeon).", "Together these used 38 vCPU-minutes."]}}